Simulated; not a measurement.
{"formula": "Tl2NiPt3Se6", "space_group": "P-3m1", "property": "refractive index and optical absorption", "method": {"name": "r²SCAN by independent particles, moved to HSE06's gap, without excitons, local fields, phonons or spin–orbit coupling", "program": "dft"}, "notes": ["The onsets share the error of HSE06's gap. In our tests on eight compounds of Cr, Fe, Co or Ni without moments, HSE06's gap was always wider than the measured one, by 0.5 to 2.3 eV, about as much as it lay above plain r²SCAN's.", "Coordinates of k are in the reciprocal axes of the conventional cell."], "caution": "Some of these results are doubtful; see the notes after them.", "values": {"refractive_index_at_long_wavelengths": 5.18, "electronic_permittivity": 26.8, "refractive_index_at_589_nm": 3.95, "refractive_index_at_589_nm_by_polarisation": {"across c": 3.98, "along c": 3.92}, "birefringence_at_long_wavelengths": 0.593, "birefringence_at_589_nm": 0.057, "abbe_number": null, "onset_of_direct_absorption_at_1_per_μm_eV": 0.4, "onset_above_band_gap_eV": 0.14, "onset_of_direct_absorption_at_10_per_μm_eV": 0.86, "direct_absorption_at_589_nm_per_μm": 31, "efficiency_of_an_ideal_solar_cell_0.5_μm_thick_by_direct_absorption_percent": 3.3}, "structure": {"cell": {"a": 7.321, "c": 5.91}, "sites": [["Tl", "2d", "1/3", "2/3", 0.3567], ["Ni", "1a", 0, 0, 0], ["Pt", "3e", 0.5, 0, 0], ["Se", "6i", 0.1636, 0.8364, 0.7885]], "relaxed_in": "r²SCAN", "starting_structure": "a calculated one from the Open Quantum Materials Database"}, "ground_state": {"method": "r²SCAN", "program": "dft", "energy_above_hull_meV_per_atom": 8, "magnetic_order": "none"}, "notes_on_the_results": {"notes": ["The shift to HSE06's gap, of 0.21 eV, is probably set by d or f levels. It would then be false for the other transitions, and this spectrum far from the real one.", "Every transition is moved up by 0.21 eV, which makes the least direct gap 0.40 eV, as in HSE06. The band gap in HSE06 is 0.26 eV, and without phonons nothing is absorbed between the two.", "The transition across r²SCAN's least direct gap, at a point near k = (0, 0.41, 0.07), is allowed: its Kane energy 2|p|²/m is 1.11 eV, as a mean over polarisations (0.45 across c and 2.4 along c).", "The polarisations' onsets lie close together: their spread, from where one reaches 1 per μm to where all do, is 0.01 eV.", "Up to 7 eV, the mean ε₂, smoothed by 0.1 eV, has peaks of 31 at 1.2 eV and 18 at 2.6 eV.", "Light of 589 nm lies above the direct gap, so the index there is the real part of a complex one, which we haven't tested and which can change fast with the wavelength. The mean index rises by 0.2632 from 656 to 486 nm, for an Abbe number of 11.3, which doesn't count, since the crystal absorbs at or near those wavelengths.", "Sunlight (AM1.5G) offers 69.0 mA/cm² above the band gap of 0.26 eV, of which a film 500 nm thick on a mirror, with no reflection at its front, absorbs 66.9 by direct transitions. With only the radiative loss of a perfect absorber with that gap, a film's efficiency would be 3.3%. That is as uncertain as the absorption near the edge.", "The shift exceeds the gap that it corrects, so the strength of the absorption near the edge is uncertain.", "Spin–orbit coupling, which is left out, narrows the least direct gap by 0.07 eV, and may move the onsets by as much. A solar cell's efficiency could be far from this one.", "Spin–orbit coupling may invert these bands, which would make this spectrum's edge false.", "The remaining notes are on the crystal's structure and ground state.", "Without spin–orbit coupling, a narrow gap in r²SCAN of a compound of Sb, Te, Hg or Tl can be too wide as well as too narrow."], "on_the_method": {"known_error": "In our test on pyrite, in which so large a shift was set by d levels, this method put the edge of absorption over 1 eV too high."}}, "run_times": {"this_property": ["HSE06 single point with band energies, 3 runs (12 atoms, 80 k-points): from 32 s (bands at 7 k-points) to 2.2 min (bands at 15 k-points) on 16 vCPUs, summing to 4.0 min.", "HSE06 single point (12 atoms, 80 k-points): 51 s on 16 vCPUs (Intel Xeon).", "r²SCAN single point with independent-particle optics (12 atoms, 150 k-points, 169 bands, k·p interpolation between the k-points): 96 s on 4 vCPUs (Intel Xeon).", "r²SCAN single point with independent-particle optics (12 atoms, 150 k-points, 1 k-point for the optics, 36 empty bands): 38 s on 4 vCPUs (Intel Xeon).", "Together these used 86 vCPU-minutes."]}}